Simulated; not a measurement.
{"formula": "Co2P2O7", "space_group": "P-1", "property": "Bader charges", "method": {"name": "r²SCAN+U (U = 2.3 eV on Co), with Bader's analysis of the density", "program": "our DFT code", "known_error": "In our tests on over 100 crystals, our DFT code's and VASP's mean charges of an element differed by 0.01 e in the median, and by about 0.3 e at most, in perchlorates, where our DFT code's match a calculation with all the electrons."}, "notes": ["Sites are numbered by element in the order of the structure's list, and are given only where an element's atoms differ by 0.05 e or more.", "A Bader charge is not an oxidation state: in a salt it's usually smaller, and in an alloy it also counts how the atoms share the space.", "Our own script averages the atoms' charges, and gives any maximum of the density on a bond between two like atoms of a non-metal or metalloid to those atoms.", "The remaining notes are on the crystal's structure and ground state.", "The crystal's structure is within 0.1 Å of space group C2/m.", "In our tests on oxides, the gap in r²SCAN with a U missed measured ones by 0.5 eV on average, and was about as often too wide as too narrow.", "r²SCAN+U can choose the wrong magnetic order, or give one to a crystal that really has none.", "With a U, an order of the d orbitals can distort a crystal far more than it really does."], "values": {"mean_charges_e": {"Co": 1.5, "P": 3.91, "O": -1.54}, "charges_of_unlike_sites_e": {"O1": -1.65, "O2": -1.53, "O3": -1.53, "O4": -1.53}, "mean_basin_volumes_Å3": {"Co": 9.9, "P": 2.7, "O": 13.4}}, "structure": {"cell": {"a": 4.496, "b": 5.277, "c": 5.306, "alpha": 103.89, "beta": 97.85, "gamma": 98.03}, "sites": [["Co", "2i", 0.4954, 0.3082, 0.6872], ["P", "2i", 0.0926, 0.7794, 0.7837], ["O", "1a", 0, 0, 0], ["O", "2i", 0.2126, 0.379, 0.376], ["O", "2i", 0.2757, 0.6173, 0.9258], ["O", "2i", 0.2803, 0.9233, 0.624]], "relaxed_in": "r²SCAN+U (U = 2.3 eV on Co)", "starting_structure": "a calculated one from the Materials Project"}, "ground_state": {"method": "r²SCAN+U", "program": "our DFT code", "energy_above_hull_meV_per_atom": 8, "magnetic_order": "antiferromagnetic"}, "notes_on_the_results": {"notes": ["The remaining notes are on the crystal's structure and ground state.", "The crystal's relaxation began in space group C2/m with 11 atoms in the primitive cell, and didn't keep that symmetry.", "The crystal lies 8 meV per atom above another structure of this formula, a measured one (COD 2006658) in space group P2_1/c."]}, "run_times": {"this_property": ["Our DFT code, r²SCAN+U single point with Bader charges (22 atoms, 168 k-points, spin-polarised): 28 s on 16 vCPUs (AMD EPYC)."]}}